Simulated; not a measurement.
{"formula": "MgCdCo2F8", "space_group": "Cmmm", "property": "Bader charges", "method": {"name": "r²SCAN+U (U = 2.3 eV on Co), with Bader's analysis of the density", "program": "our DFT code", "known_error": "In our tests on over 100 crystals, our DFT code's and VASP's mean charges of an element differed by 0.01 e in the median, and by about 0.3 e at most, in perchlorates, where our DFT code's match a calculation with all the electrons."}, "notes": ["A Bader charge is not an oxidation state: in a salt it's usually smaller, and in an alloy it also counts how the atoms share the space.", "Our own script averages the atoms' charges, and gives any maximum of the density on a bond between two like atoms of a non-metal or metalloid to those atoms.", "The remaining notes are on the crystal's structure and ground state.", "In our tests on five chlorides and bromides, the gap in r²SCAN with a U was up to 1.5 eV too narrow. We have tested no fluoride, whose gap may be several eV too narrow.", "r²SCAN+U can choose the wrong magnetic order, or give one to a crystal that really has none."], "structure": {"cell": {"a": 6.711, "b": 6.788, "c": 6.491}, "sites": [["Mg", "2a", 0, 0, 0], ["Cd", "2d", 0, 0, 0.5], ["Co", "4l", 0, 0.5, 0.2405], ["F", "4i", 0, 0.2992, 0], ["F", "4j", 0, 0.3203, 0.5], ["F", "8o", 0.2002, 0, 0.2261]], "relaxed_in": "r²SCAN+U (U = 2.3 eV on Co)", "starting_structure": "a calculated one from the Alexandria database"}, "values": {"mean_charges_e": {"Mg": 1.8, "Cd": 1.52, "Co": 1.56, "F": -0.8}, "mean_basin_volumes_Å3": {"Mg": 4.5, "Cd": 14.1, "Co": 9.5, "F": 13.8}}, "ground_state": {"method": "r²SCAN+U", "program": "our DFT code", "energy_above_hull_meV_per_atom": 26, "magnetic_order": "antiferromagnetic"}, "run_times": {"this_property": ["Our DFT code, r²SCAN+U single point with Bader charges (24 atoms, 128 k-points, spin-polarised): 57 s on 16 vCPUs (Intel Xeon)."]}}